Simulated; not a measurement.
{"formula": "MoIr2Ge3", "space_group": "Pmc2_1", "property": "band gap", "method": {"name": "HSE06, without phonons or spin–orbit coupling", "program": "dft", "known_error": "In our tests HSE06 closed several narrow gaps, of up to 0.3 eV, and an optical one of 0.75 eV. A zero can also be false where the real crystal has a lower symmetry."}, "structure": {"cell": {"a": 3.61, "b": 9.414, "c": 5.537}, "sites": [["Mo", "2a", 0, 0.1, 0], ["Ir", "2a", 0, 0.2123, 0.4909], ["Ir", "2b", 0.5, 0.4736, 0.4934], ["Ge", "2a", 0, 0.3871, 0.8112], ["Ge", "2b", 0.5, 0.0706, 0.6673], ["Ge", "2b", 0.5, 0.2793, 0.184]], "relaxed_in": "r²SCAN", "starting_structure": "a calculated one from the Alexandria database"}, "values": {"band_gap_eV": 0.0, "band_gap_with_spin_orbit_eV": null}, "ground_state": {"method": "r²SCAN", "program": "dft", "energy_above_hull_meV_per_atom": 99, "band_gap_eV": 0.0, "band_gap_with_spin_orbit_eV": 0.0, "magnetic_order": "none"}, "notes_on_the_results": {"notes": ["HSE06 with spin–orbit coupling wasn't run, since so plain a metal would have no gap with it either."]}, "run_times": {"this_property": ["HSE06 single point with band energies (12 atoms, 96 k-points, bands at 11 k-points): 80 s on 16 vCPUs (Intel Xeon)."]}}